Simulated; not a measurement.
{"formula": "BaMgAl", "space_group": "I4/mmm", "property": "relaxed structure and formation energy", "method": {"name": "r²SCAN", "program": "dft", "known_error": "On alloys and other crystals with few anions or none in our tests, it missed measured formation enthalpies by 0.05 eV per atom and volumes by 1.5% on average. Its competing phases and elements may have used any of our builds. Put on one zero, their energies agreed within 0.13 meV per atom in nine of ten, but about one magnetic run in fifty ended in another state."}, "notes": ["A learned potential took the relaxation's first steps, and DFT finished it. No distortion of lower symmetry was looked for, except any that an order of spins or orbitals brings, so the crystal may be unstable against one.", "The hull is built from a list of measured and predicted phases of these elements, in the same method. Most of those were relaxed by a learned potential and then loosely by DFT, which in a few left the potential's cell as it was.", "The states at the Fermi level are averaged over about 0.1 eV.", "The formation energy is relative to bcc Ba, hcp Mg and fcc Al.", "Our list of phases has no other structure of this formula, so none was compared."], "values": {"formation_energy_eV_per_atom": -0.159, "energy_above_hull_meV_per_atom": 48, "cohesive_energy_eV_per_atom": 2.61, "band_gap_eV": 0.0, "states_at_fermi_level_per_eV_per_atom": 0.59, "unenhanced_sommerfeld_coefficient_mJ_per_K2_per_mol_of_atoms": 1.39, "density_g_per_cm3": 3.26, "volume_Å3_per_atom": 32.02, "magnetic_order": "none", "dimensions_of_bonding": 3, "is_polar": false, "nearest_neighbours_Å": {"Mg–Al": 2.89, "Ba–Al": 3.67}, "neighbours": {"Ba": "5 Al (4 at 3.67 and 1 at 3.73 Å), 4 Mg at 3.72 Å and 4 Ba at 4.23 Å", "Mg": "4 Al at 2.89 Å, 4 Mg at 3.44 Å and 4 Ba at 3.72 Å", "Al": "4 Mg at 2.89 Å, 1 Al at 3.10 Å and 5 Ba (4 at 3.67 and 1 at 3.73 Å)"}, "lowest_mixture_of_other_formulas": [{"formula": "Ba6Mg23", "space_group": "Fm-3m", "share_of_atoms": 0.42, "formation_energy_eV_per_atom": -0.084, "structure_is_from": "the Materials Project"}, {"formula": "Ba7Al10", "space_group": "R-3m", "share_of_atoms": 0.345, "formation_energy_eV_per_atom": -0.299, "structure_is_from": "the Materials Project"}, {"formula": "Ba4Al5", "space_group": "P6_3/mmc", "share_of_atoms": 0.235, "formation_energy_eV_per_atom": -0.292, "structure_is_from": "the Materials Project"}], "energy_above_that_mixture_meV_per_atom": 48}, "structure": {"cell": {"a": 4.871, "c": 16.195}, "sites": [["Ba", "4e", 0, 0, 0.174], ["Mg", "4c", 0, 0.5, 0], ["Al", "4e", 0, 0, 0.4043]], "relaxed_in": "r²SCAN", "before_relaxation": {"source": "a calculated one from the Alexandria database", "space_group": "I4/mmm", "cell": {"a": 4.843, "c": 16.486}, "sites": [["Ba", "4e", 0, 0, 0.1728], ["Mg", "4c", 0, 0.5, 0], ["Al", "4e", 0, 0, 0.4032]]}}, "notes_on_the_results": {"notes": ["No lower state came from starting with parallel or opposed spins. The first, coarse run had moments, which died in the relaxation."]}, "run_times": {"relaxation_and_ground_state": ["The learned potential PET-MAD, first guess at the structure, which DFT may not use (6 atoms): 10 s on 4 vCPUs (AMD EPYC).", "r²SCAN single point, 10 runs: from 5 s (6 atoms, 200 k-points, light settings) to 21 s (6 atoms, 147 k-points, spin-polarised, light settings) on 4 vCPUs (AMD EPYC), summing to 1.7 min.", "r²SCAN single point, 2 runs (12 atoms, 128 k-points, spin-polarised, light settings): 10 to 12 s each on 16 vCPUs (AMD EPYC).", "r²SCAN relaxation, 2 runs (6 atoms, 243 k-points, spin-polarised, 5 steps): 14 to 16 s each on 16 vCPUs (AMD EPYC).", "r²SCAN single point with band energies (6 atoms, 243 k-points, bands at 127 k-points): 11 s on 4 vCPUs (AMD EPYC).", "Together these used 22 vCPU-minutes."]}}